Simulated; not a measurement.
{"formula": "Nb3Mn", "space_group": "Immm", "property": "altermagnetism and spin splitting", "method": {"name": "r²SCAN", "program": "dft", "known_error": "Its classing of a given order agreed with a second analysis for all 137 antiferromagnets in our tests, so it is as sure as the calculated order and structure."}, "notes": ["In the calculated order, spins are parallel out to 3.30 Å, and opposed in all of the Mn–Mn pairs at 4.62 Å and in half at 5.26 Å. The real crystal's pattern can be another.", "The remaining notes are on the crystal's structure and ground state.", "r²SCAN can give a metal moments that are too large, or that the real one lacks, and can choose the wrong order."], "caution": "The crystal's structure or ground state is in some doubt; see the notes after the results.", "values": {"is_altermagnet": false, "largest_spin_moment_within_a_sphere_μB": 3.01}, "structure": {"cell": {"a": 3.296, "b": 4.618, "c": 8.868}, "sites": [["Nb", "2a", 0, 0, 0], ["Nb", "4j", 0.5, 0, 0.2498], ["Mn", "2c", 0.5, 0.5, 0]], "relaxed_in": "r²SCAN", "starting_structure": "a calculated one from the Alexandria database"}, "ground_state": {"method": "r²SCAN", "program": "dft", "energy_above_hull_meV_per_atom": 85, "magnetic_order": "antiferromagnetic"}, "notes_on_the_results": {"notes": ["It isn't an altermagnet, since a translation takes one spin's atoms to the other's, which makes the two spins' bands the same at every k-point. None of the orders that were searched is one.", "The remaining notes are on the crystal's structure and ground state.", "In its magnetic order, a distortion strains the crystal by up to 0.9%, which is averaged out in the structure that is given."]}}